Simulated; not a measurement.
{"formula": "La3YZr4O14", "space_group": "R-3m", "property": "Seebeck coefficient against doping and temperature", "of": {"carriers": "electrons"}, "method": {"name": "Boltzmann equation at a constant relaxation time, on r²SCAN's bands with spin–orbit coupling", "program": "The DFT code and BoltzTraP2 26.3.1", "known_error": "In our only tests with gaps over 1 eV in r²SCAN, on three oxides and TiCoSb, whose gaps reach 2.2 eV, it fell short of all 14 measured coefficients, typically by a third."}, "notes": ["BoltzTraP2 interpolated the bands from 66 k-points that symmetry leaves distinct, and misses further points near the edges by about 3 meV.", "Each mass is that of one parabolic band with as many electrons and the same conductivity or Seebeck coefficient.", "The values without an axis are for grains of all orientations side by side.", "While one sign of carrier conducts, the coefficient depends on how the relaxation time changes with energy, and not on its length. The second set of values has scattering in proportion to the density of states, which in doped crystals missed measurements by more, nearly always falling short, and sometimes had the wrong sign.", "The highest power factor is sought among the dopings of 10¹⁷ to 10²¹ per cm³ that give the coefficient the carriers' own sign, and leave the Fermi level within 0.5 eV of the gap.", "Doping only moves the Fermi level in the static crystal's bands, which is crude at 10²¹ per cm³. Phonon drag and polarons are left out, and whether the crystal can be so doped or so heated isn't calculated.", "The remaining notes are on the crystal's structure and ground state.", "The gap in r²SCAN is typically 20 to 30% too narrow, by our tests."], "structure": {"cell": {"a": 7.594, "c": 18.588}, "sites": [["La", "9d", 0.5, 0, 0.5], ["Y", "3a", 0, 0, 0], ["Zr", "3b", 0, 0, 0.5], ["Zr", "9e", 0.5, 0, 0], ["O", "6c", 0, 0, 0.119], ["O", "18h", 0.1389, 0.8611, 0.4445], ["O", "18h", 0.1402, 0.8598, 0.6933]], "relaxed_in": "r²SCAN", "starting_structure": "a guess, made by putting other elements into another crystal's structure, and relaxing or resizing it with learned potentials"}, "values": {"net_doping_per_cm3": [1e+18, 1e+19, 1e+20, 1e+21], "seebeck_coefficient_microvolt_per_K": {"300 K": [-484, -289, -118, -26], "600 K": [-578, -381, -193, -50], "900 K": [-636, -439, -246, -81]}, "seebeck_coefficient_with_scattering_by_density_of_states_microvolt_per_K": {"300 K": [-426, -233, -71, 26], "600 K": [-514, -318, -131, 20], "900 K": [-571, -373, -180, -8]}, "seebeck_coefficient_by_axis_microvolt_per_K": {"a": {"300 K": [-484, -290, -119, -27], "600 K": [-580, -382, -195, -52], "900 K": [-638, -440, -247, -80]}, "c": {"300 K": [-483, -288, -117, -21], "600 K": [-575, -378, -190, -46], "900 K": [-634, -436, -243, -82]}}, "conductivity_over_relaxation_time_1e18_per_ohm_m_s": {"300 K": [0.028, 0.27, 2.5, 13], "600 K": [0.022, 0.22, 2.0, 11], "900 K": [0.016, 0.16, 1.5, 8.7]}, "conductivity_over_relaxation_time_by_axis_1e18_per_ohm_m_s": {"a": {"300 K": [0.029, 0.29, 2.6, 14], "600 K": [0.024, 0.24, 2.2, 12], "900 K": [0.017, 0.17, 1.6, 9.5]}, "c": {"300 K": [0.024, 0.24, 2.2, 11], "600 K": [0.019, 0.19, 1.8, 9.0], "900 K": [0.014, 0.14, 1.3, 7.3]}}, "fermi_level_above_the_conduction_band_bottom_eV": {"300 K": [-0.08, -0.02, 0.07, 0.27], "600 K": [-0.23, -0.1, 0.03, 0.24], "900 K": [-0.4, -0.22, -0.04, 0.2]}, "conductivity_mass_in_electron_masses": {"300 K": [1.0, 1.0, 1.1, 2.1], "600 K": [1.3, 1.3, 1.4, 2.6], "900 K": [1.8, 1.8, 1.9, 3.2]}, "seebeck_mass_in_electron_masses": {"300 K": [0.93, 0.93, 0.95, 0.85], "600 K": [0.97, 0.97, 0.98, 0.84], "900 K": [1.0, 1.0, 1.0, 0.93]}, "highest_power_factor_over_relaxation_time_1e10_W_per_m_K2_s": {"300 K": 3.5, "600 K": 7.9, "900 K": 10}, "doping_at_that_power_factor_per_cm3": {"300 K": 7e+19, "600 K": 2e+20, "900 K": 2e+20}, "seebeck_coefficient_at_that_power_factor_microvolt_per_K": {"300 K": -140, "600 K": -162, "900 K": -180}, "gap_of_these_bands_eV": 4.23}, "ground_state": {"method": "r²SCAN", "program": "dft", "energy_above_hull_meV_per_atom": 16, "magnetic_order": "none"}, "notes_on_the_results": {"notes": ["The bands have a gap of 4.23 eV, against a gap of 4.26 eV without spin–orbit coupling. r²SCAN puts empty f bands too low and filled ones too high, so these results would be unreliable if the narrow f bands of La lay near a band edge, which this calculation doesn't tell.", "Within 0.3 eV of their bottom, the conduction bands have minima at Γ (one valley)."]}, "run_times": {"this_property": ["r²SCAN+SOC single point with band energies, 3 runs (22 atoms, 3×3×3 k-mesh): from 11 s (bands at 3 k-points) to 37 s (bands at 76 k-points) on 16 vCPUs (AMD EPYC), summing to 64 s.", "BoltzTraP2, band interpolation and Boltzmann transport (22 atoms, 27 bands, 66 irreducible k-points): 6 s on 4 vCPUs (AMD EPYC).", "BoltzTraP2, band interpolation and search for valleys (22 atoms, 27 bands, 66 irreducible k-points): 2 s on 4 vCPUs (AMD EPYC).", "Together these used 18 vCPU-minutes."]}}